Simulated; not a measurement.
{"formula": "BaSe3", "space_group": "P4mm", "property": "band gap", "method": {"name": "HSE06, without phonons or spin–orbit coupling", "program": "our DFT code", "known_error": "In our tests HSE06 closed several narrow gaps, of up to 0.3 eV, and an optical one of 0.75 eV. A zero can also be false where the real crystal has a lower symmetry."}, "notes": ["The calculation keeps the crystal's symmetry, so it could miss a gap that needs orbitals or charges to order, or atoms to pair."], "caution": "The crystal's structure or ground state is in some doubt; see the notes after the results.", "values": {"band_gap_eV": 0.0}, "measured": ["Measured on BaSe3 (P-421m): band gap 1.6 eV (powder, optical absorption edge)."], "structure": {"cell": {"a": 5.161, "c": 4.337}, "sites": [["Ba", "1a", 0, 0, 0], ["Se", "1b", 0.5, 0.5, 0.3555], ["Se", "2c", 0.5, 0, 0.4979]], "relaxed_in": "r²SCAN+rVV10", "starting_structure": "a calculated one from the Alexandria database"}, "ground_state": {"method": "r²SCAN+rVV10", "program": "our DFT code", "energy_above_hull_meV_per_atom": 97, "band_gap_eV": 0.0, "magnetic_order": "none"}, "repeats": [{"of": "relaxation and ground state", "report": ["VASP relaxed BaSe₃ again in r²SCAN+rVV10, from our DFT code's structure but with its own starting spins, with VASP's own PAW files and energies of the elements. Our DFT code's values are in brackets.", "It has space group P4mm, with a = 5.163 Å (5.161 Å), c = 4.343 Å (4.337 Å).", "Formation energy: −1.168 eV per atom (−1.170).", "Volume: 28.94 Å³ per atom (28.88).", "Gap in HSE06: 0.00 eV (0.00).", "Gap in r²SCAN+rVV10: 0.00 eV (0.00)."], "run_times": {"this_calculation": ["The learned potential PET-OMat, finite-difference Hessian to precondition DFT's relaxation, 2 runs (4 atoms): 14 to 15 s each on 4 vCPUs (AMD EPYC).", "Our DFT code, HSE06 single point with band energies (4 atoms, 36 k-points, bands at 2 k-points): 8 s on 16 vCPUs (Intel Xeon)."]}}], "notes_on_the_results": {"notes": ["The valence and conduction bands overlap, by at least 0.25 eV.", "The remaining notes are on the crystal's structure and ground state.", "The crystal's relaxation began in space group Pmm2 with 4 atoms in the primitive cell, and ended within 0.03 Å of the higher symmetry of space group P4mm.", "The crystal lies 97 meV per atom above another structure of this formula, a measured one (COD 7221478) in space group P-42_1m."]}, "run_times": {"this_property": ["Our DFT code, HSE06 single point with band energies (4 atoms, 128 k-points, bands at 4 k-points): 19 s on 16 vCPUs (Intel Xeon)."]}}